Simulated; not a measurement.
{"formula": "CuMg2WO6", "space_group": "P2_1/c", "property": "electric field gradients and quadrupole couplings", "method": {"name": "r²SCAN+U (U = 3 eV on Cu and 3 eV on W)", "program": "dft", "known_error": "In our tests on 74 crystals, none a known magnet or with a U, 83 quadrupole couplings lay typically 10% from the measured ones, but small ones can be far off, and in four salts with nearly degenerate d orbitals Fe's Mössbauer splittings were mostly 1.6 to 3 times too large."}, "notes": ["The gradients are for atoms at rest. Vzz is the tensor's principal value of largest size. A coupling is the size of eQVzz/h, for the isotope's tabulated quadrupole moment Q (Stone, IAEA, INDC(NDS)-0833, 2021). A site's number counts its element's sites in the structure's order.", "Spin–orbit coupling is left out, which can move the gradients at and beside W. In our tests it moved some heavy elements' by next to nothing, and Bi's in Bi₂Se₃ by over half.", "We haven't compared a gradient at W with measurement, so the known error doesn't cover it.", "The gradients are those of the magnetic state, whose order, uneven filling of the orbitals or slight distortion can give a site a gradient or an asymmetry that the structure's symmetry forbids. Where it makes a site's atoms differ, the largest is given. An NQR line leaves out the hyperfine field of that order, which would split it.", "The remaining notes are on the crystal's structure and ground state.", "In our tests on ten oxides and oxychlorides of divalent Cu, the gap in r²SCAN with a U missed measured ones by 0.4 eV on average, and was from 1.0 too narrow to 0.4 too wide.", "r²SCAN+U can choose the wrong magnetic order, or give one to a crystal that really has none."], "caution": "Some of these results are doubtful; see the notes after them.", "structure": {"cell": {"a": 4.999, "b": 5.114, "c": 9.562, "beta": 120.17}, "sites": [["Cu", "2a", 0, 0, 0], ["Mg", "4e", 0.2033, 0.0406, 0.7198], ["W", "2d", 0.5, 0, 0.5], ["O", "4e", 0.1455, 0.1908, 0.4628], ["O", "4e", 0.2068, 0.711, 0.3887], ["O", "4e", 0.4473, 0.1214, 0.3003]], "relaxed_in": "r²SCAN+U (U = 3 eV on Cu and 3 eV on W)", "starting_structure": "a calculated one from the Materials Project"}, "values": {"sites": {"Cu": {"Vzz_1e21_V_per_m2": -12.1, "asymmetry": 0.16, "Vzz_axis": "at 89° to its shortest bond (to O)", "isotope": "63Cu", "quadrupole_coupling_size_MHz": 64.1, "highest_NQR_line_MHz": 32.2}, "Mg": {"Vzz_1e21_V_per_m2": 1.38, "asymmetry": 0.74, "isotope": "25Mg", "quadrupole_coupling_size_MHz": 6.63, "highest_NQR_line_MHz": 1.83}, "W": {"Vzz_1e21_V_per_m2": 26.4, "asymmetry": 0.7}, "O1": {"Vzz_1e21_V_per_m2": 4.76, "asymmetry": 0.39, "isotope": "17O", "quadrupole_coupling_size_MHz": 2.95, "highest_NQR_line_MHz": 0.86}, "O2": {"Vzz_1e21_V_per_m2": 3.93, "asymmetry": 0.25, "isotope": "17O", "quadrupole_coupling_size_MHz": 2.43, "highest_NQR_line_MHz": 0.721}, "O3": {"Vzz_1e21_V_per_m2": 0.79, "asymmetry": 0.86, "isotope": "17O", "quadrupole_coupling_size_MHz": 0.49, "highest_NQR_line_MHz": 0.133}}}, "ground_state": {"method": "r²SCAN+U", "program": "dft", "energy_above_hull_meV_per_atom": 85, "magnetic_order": "antiferromagnetic"}, "notes_on_the_results": {"notes": ["By Löwdin's projections, Cu's d orbitals hold 9.27 electrons, and dxy + dx²−y² − (dxz + dyz)/2 − dz² is −0.63, with z along the axis of Vzz. These counts move charge from anions to cations, so they compare only between sites with like neighbours, and to about 0.03 electron. A positive imbalance makes Vzz more positive, but uneven p orbitals, which aren't counted, often outweigh it.", "Where the asymmetry is near 1, Vzz's sign and axis say little.", "The remaining notes are on the crystal's structure and ground state.", "The electrons with a U may settle in several states, and this is the lowest that a search found in this cell."]}, "run_times": {"this_property": ["r²SCAN+U single point with electric field gradients (40 atoms, 96 k-points, spin-polarised): 45 s on 16 vCPUs (AMD EPYC).", "r²SCAN+U single point (40 atoms, 96 k-points, spin-polarised): 71 s on 16 vCPUs (AMD EPYC).", "Together these used 31 vCPU-minutes."]}}